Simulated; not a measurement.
{"formula": "Mg9GaSn2", "space_group": "P4/mmm", "property": "plasma frequency and Fermi velocity", "method": {"name": "r²SCAN", "program": "The DFT code and BoltzTraP2 26.3.1", "known_error": "In our tests on 28 metals, its plasma frequencies missed the measured ones by 13% in the median and were mostly too high, most of all in the magnets Fe and FeSn, at 1.7 and 2.6 times the measured."}, "notes": ["BoltzTraP2 interpolated the bands from 1320 irreducible k-points. The sums over the Fermi surface are at 300 K, without spin–orbit coupling. The plasma frequency is Drude's, unscreened. All electrons are taken to have one mean free path λ, which isn't calculated. Correlations that make electrons heavier are left out."], "values": {"plasma_frequency_eV": 6.39, "rms_fermi_velocity_1e5_m_per_s": 10.0, "resistivity_times_mean_free_path_1e-16_ohm_m2": 12.7, "lowest_plasma_frequency_eV": 6.01, "highest_plasma_frequency_eV": 6.58, "resistivity_times_mean_free_path_along_best_axis_1e-16_ohm_m2": 12.0, "resistivity_times_mean_free_path_along_worst_axis_1e-16_ohm_m2": 14.3}, "structure": {"cell": {"a": 4.408, "c": 13.295}, "sites": [["Mg", "1a", 0, 0, 0], ["Mg", "2e", 0, 0.5, 0.5], ["Mg", "2g", 0, 0, 0.3303], ["Mg", "4i", 0, 0.5, 0.1585], ["Ga", "1c", 0.5, 0.5, 0], ["Sn", "2h", 0.5, 0.5, 0.3295]], "relaxed_in": "r²SCAN", "starting_structure": "a calculated one from the Alexandria database"}, "ground_state": {"method": "r²SCAN", "program": "dft", "energy_above_hull_meV_per_atom": 49, "magnetic_order": "none"}, "notes_on_the_results": {"notes": ["The plasma frequency is 6.58 eV in the ab plane and 6.01 along c, with a root mean square of 6.39. On their own k-mesh, these sums have 0.34 states per eV and atom at the Fermi level.", "The resistivity times λ is 12.0 × 10⁻¹⁶ Ω m² in the ab plane and 14.3 along c, with a harmonic mean of 12.7."]}, "run_times": {"this_property": ["r²SCAN single point with band energies, 9 runs (12 atoms, 243 k-points): from 6 s (bands at 44 k-points) to 33 s (bands at 1,320 k-points) on 16 vCPUs (AMD EPYC), summing to 2.4 min.", "BoltzTraP2, band interpolation and Boltzmann transport, 5 runs (12 atoms, 10 bands): from 12 s (44 irreducible k-points) to 27 s (1,320 irreducible k-points) on 4 vCPUs (AMD EPYC), summing to 86 s.", "Together these used 45 vCPU-minutes."]}}